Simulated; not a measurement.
{"formula": "LiRhSnO4", "space_group": "Imma", "property": "refractive index and optical absorption", "method": {"name": "r²SCAN by independent particles, moved to HSE06's gap, without excitons, local fields, phonons or spin–orbit coupling", "program": "dft", "known_error": "In our tests on 54 crystals with direct gaps over 1.2 eV, it missed the refractive index measured below the gap by 3% on average, while Abbe numbers were about a quarter too high, and absorption near the edge was often only half the measured."}, "notes": ["If this gap lies between the filled and the empty d levels of Rh, excitations within that shell can absorb light far below it.", "The onsets share the error of HSE06's gap. In our tests on 13 compounds of Ru, Rh or Os without moments, to which it gave under 2.3 eV, HSE06's gap was always wider than the measured one, by 0.35 eV on average.", "Coordinates of k are in the reciprocal axes of the conventional cell.", "The remaining notes are on the crystal's structure and ground state.", "In our tests on compounds of Rh, Ir, Pd, Pt or Au with oxygen or a halogen, the gap in r²SCAN was typically 30 to 50% narrower than HSE06's, which may itself be too wide."], "structure": {"cell": {"a": 6.097, "b": 6.242, "c": 8.603}, "sites": [["Li", "4e", 0, 0.25, 0.6213], ["Rh", "4c", 0.25, 0.25, 0.25], ["Sn", "4a", 0, 0, 0], ["O", "8h", 0, 0.0284, 0.2387], ["O", "8i", 0.2289, 0.25, 0.0099]], "relaxed_in": "r²SCAN", "starting_structure": "a calculated one, made by putting other elements into a structure from the Materials Project or the Crystallography Open Database and relaxing it with the learned potential PET-OMat"}, "values": {"refractive_index_at_long_wavelengths": 2.07, "electronic_permittivity": 4.28, "refractive_index_at_589_nm": 2.13, "refractive_index_at_589_nm_by_polarisation": {"along a": 2.19, "along b": 2.09, "along c": 2.1}, "birefringence_at_long_wavelengths": 0.082, "birefringence_at_589_nm": 0.1, "abbe_number": 24, "onset_of_direct_absorption_at_1_per_μm_eV": 3.82, "onset_above_band_gap_eV": 0.43, "onset_of_direct_absorption_at_10_per_μm_eV": 4.09, "direct_absorption_at_589_nm_per_μm": 0, "efficiency_of_an_ideal_solar_cell_0.5_μm_thick_by_direct_absorption_percent": 0.2}, "ground_state": {"method": "r²SCAN", "program": "dft", "energy_above_hull_meV_per_atom": 0, "magnetic_order": "none"}, "notes_on_the_results": {"notes": ["Every transition is moved up by 1.57 eV, which makes the least direct gap 3.40 eV, as in HSE06. That is also its band gap.", "The transition across r²SCAN's least direct gap, at the zone-boundary point k = (0, 0, 1), is forbidden or nearly so: its Kane energy 2|p|²/m is under 0.01 eV. The first transition at that point whose mean Kane energy is 1 eV or more lies 2.34 eV higher.", "Direct absorption that is under 1 per μm, but can still matter in a thick piece, begins at the least direct gap of 3.40 eV.", "Some polarisation reaches 1 per μm at 3.81 eV, and at 3.91 eV all of them do, a spread of 0.10 eV. By axis, it is first reached at 3.83 eV along a, 3.81 eV along b and 3.91 eV along c.", "Up to 10 eV, the mean ε₂, smoothed by 0.1 eV, has peaks of 2.0 at 4.7 eV and 9.2 at 7.2 eV."]}, "run_times": {"this_property": ["HSE06 single point with band energies (14 atoms, 4×4×4 k-mesh, bands at 2 k-points): 36 s on 16 vCPUs (Intel Xeon).", "r²SCAN single point with independent-particle optics (14 atoms, 5×5×5 k-mesh, 106 bands, k·p interpolation between the k-points): 1.9 min on 4 vCPUs (Intel Xeon).", "r²SCAN single point with independent-particle optics (14 atoms, 5×5×5 k-mesh, 1 k-point for the optics, 30 empty bands): 31 s on 4 vCPUs (Intel Xeon).", "Together these used 19 vCPU-minutes."]}}